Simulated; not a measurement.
{"series": "recombinative desorption, as the site's atoms change (reaction: I* + H* → HI(g); crystal: Ge; face: (001)-2×1; cover of the other sites: none; site: neighbouring atoms of two dimers in one row)", "what_changes": "the site's atoms", "about": "These values are gathered from the members' own records, and the series may have further members that aren't given here. A pair of members is compared in the methods that have both. The methods disagree on it if two put it in opposite orders, each by more than any stated margin, and it's otherwise too close to tell if one is within that margin. Signs are counted likewise. A percentage is null where the mean size is within the margin. Agreement between methods doesn't show that they're right.", "quantities": [{"quantity": "the reaction energy, in eV", "methods_and_checks": ["Plane-wave PAW DFT on slabs in the DFT code, with no zero-point terms. A learned potential proposed the structures, r²SCAN+rVV10 converged them, and any other method is a single point on those. This sort of step missed our check against measurements. Against 6 measured barriers to the desorption of H₂ from Si, Ge and diamond, and of HCl and HBr from Ge, with zero-point terms added and the lowest of our mechanisms for each, r²SCAN+rVV10 was off by 0.33 eV on average (15% of their mean size), and too high in 4. On the same structures the error was 0.34 eV (15%) in HSE06-D3(BJ), 0.43 eV (19%) in rev-vdW-DF2, 0.49 eV (21%) in RPBE. Of 8 differences over 0.3 eV between those cases, r²SCAN+rVV10 had the right sign in 8, and was off by 0.63 eV (39%) on average. Most of the references rest on desorption peaks with an assumed prefactor, and are uncertain by about 15%. The largest misses, on diamond, are each for one mechanism. RPBE has no dispersion term, so can put a state that dispersion binds, as it does a large adsorbed molecule, far too high. The methods' agreement is therefore also counted without it."], "members": [{"member": "at neighbouring atoms of two dimers in one row (Ge–I and Ge–H)", "r²SCAN+rVV10": 2.11, "HSE06-D3(BJ)": 2.15, "rev-vdW-DF2": 1.76, "RPBE": 1.35}, {"member": "at neighbouring atoms of two dimers in one row (Ge–I and Sn–H)", "r²SCAN+rVV10": 1.7, "HSE06-D3(BJ)": 1.77, "rev-vdW-DF2": 1.38, "RPBE": 0.95}], "agreement": {"margin": 0.03, "all methods but RPBE": {"on_each_member's_sign": {"agree": 2, "disagree": 0}, "on_each_pair's_order": {"agree": 1, "disagree": 0}}, "all methods": {"on_each_member's_sign": {"agree": 2, "disagree": 0}, "on_each_pair's_order": {"agree": 1, "disagree": 0}}, "HSE06-D3(BJ) against r²SCAN+rVV10": {"on_each_member's_sign": {"agree": 2, "disagree": 0}, "on_each_pair's_order": {"agree": 1, "disagree": 0}, "mean_difference": 0.055, "mean_absolute_difference_as_percent_of_the_mean_size": 2.9, "mean_absolute_difference_in_changes_between_members_as_percent_of_their_mean_size": 7.3}, "rev-vdW-DF2 against r²SCAN+rVV10": {"on_each_member's_sign": {"agree": 2, "disagree": 0}, "on_each_pair's_order": {"agree": 1, "disagree": 0}, "mean_difference": -0.335, "mean_absolute_difference_as_percent_of_the_mean_size": 17.6, "mean_absolute_difference_in_changes_between_members_as_percent_of_their_mean_size": 7.3}, "RPBE against r²SCAN+rVV10": {"on_each_member's_sign": {"agree": 2, "disagree": 0}, "on_each_pair's_order": {"agree": 1, "disagree": 0}, "mean_difference": -0.755, "mean_absolute_difference_as_percent_of_the_mean_size": 39.6, "mean_absolute_difference_in_changes_between_members_as_percent_of_their_mean_size": 2.4}}}]}